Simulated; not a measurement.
{"formula": "Hf3CBi2", "space_group": "Immm", "property": "one free layer's structure and bands, and the energy to peel it off the crystal", "method": {"name": "r²SCAN+rVV10", "program": "dft", "known_error": "In our tests its exfoliation energies lay within the wide scatter of measurements for three crystals and 35% under the one measurement for a fourth, and of gapless layers only graphene has been compared, whose work function it put 0.3 eV too low."}, "notes": ["The layer's values leave out spin–orbit coupling.", "The layer was relaxed with about 14 Å of vacuum between its images, keeping its symmetry, and wasn't tested for distortions or unstable vibrations. Its cell is converged to about 0.3% by its stress, with any steps made between relaxations in fixed cells.", "The space group and the ground state are the bulk crystal's, as are the sizes of the errors in the later notes, though their warnings about the method hold for the layer too."], "caution": "Some of these results are doubtful; see the notes after them.", "values": {"exfoliation_energy_meV_per_Å2": 30.4, "exfoliation_energy_meV_per_atom": 73, "layer_band_gap_eV": 0.0, "layer_states_at_fermi_level_per_eV_per_atom": 0.52, "layer_work_function_eV": 4.04, "layer_magnetic_order": "none", "layer_thickness_between_outermost_nuclei_Å": 6.36, "layer_strain_when_freed_percent": {"least": -0.2, "greatest": 0.1}, "layer_spacing_in_the_crystal_Å": 9.3, "shortest_contact_between_layers_Å": 4.03}, "structure": {"free_layer": {"layer_group_in_its_standard_setting": "pmmm", "cell": {"a": 3.313, "b": 4.367, "gamma": 90.0}, "columns": ["element", "x", "y", "height_Å"], "atoms": [["Hf", 0.5, 0.5, -1.564], ["Hf", 0.0, 0.0, 0.0], ["Hf", 0.5, 0.5, 1.564], ["C", 0.0, 0.5, 0.0], ["Bi", 0.0, 0.0, -3.18], ["Bi", 0.0, 0.0, 3.18]], "relaxed_in": "r²SCAN+rVV10"}, "bulk_crystal": {"cell": {"a": 3.311, "b": 4.377, "c": 18.594}, "sites": [["Hf", "2a", 0, 0, 0], ["Hf", "4i", 0, 0, 0.4155], ["C", "2d", 0.5, 0, 0.5], ["Bi", "4i", 0, 0, 0.1706]], "relaxed_in": "r²SCAN+rVV10", "starting_structure": "a calculated one from the Alexandria database"}}, "ground_state": {"method": "r²SCAN+rVV10", "program": "dft", "energy_above_hull_meV_per_atom": 67, "magnetic_order": "none"}, "notes_on_the_results": {"notes": ["The shortest contact between the crystal's layers is Bi–Bi, which may be partly a chemical bond, unlike those in the van der Waals crystals of our tests."]}, "run_times": {"this_property": ["r²SCAN+rVV10 single point, 5 runs (6 atoms): from 13 s (221 k-points, spin-polarised, cell with vacuum) to 26 s (1,547 k-points) on 16 vCPUs (AMD EPYC), summing to 1.7 min.", "r²SCAN+rVV10 single point, 2 runs (6 atoms, 221 k-points, cell with vacuum): 22 to 24 s each on 4 vCPUs (AMD EPYC).", "r²SCAN+rVV10 relaxation in a fixed cell, 4 runs (6 atoms, 221 k-points, cell with vacuum): from 8 s to 12 s (both of those: 4 steps) on 16 vCPUs (AMD EPYC), summing to 42 s.", "r²SCAN+rVV10 single point with band energies (6 atoms, 221 k-points, bands at 184 k-points, cell with vacuum): 15 s on 16 vCPUs (AMD EPYC).", "Together these used 45 vCPU-minutes."]}}